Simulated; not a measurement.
{"formula": "C5H6ClN3O", "space_group": "Pnma", "property": "Bader charges", "method": {"name": "r²SCAN+rVV10, with Bader's analysis of the density", "program": "our DFT code", "known_error": "In our tests on over 100 crystals, our DFT code's and VASP's mean charges of an element differed by 0.01 e in the median, and by about 0.3 e at most, in perchlorates, where our DFT code's match a calculation with all the electrons."}, "notes": ["Sites are numbered by element in the order of the structure's list, and are given only where an element's atoms differ by 0.05 e or more.", "A Bader charge is not an oxidation state: in a salt it's usually smaller, and in an alloy it also counts how the atoms share the space.", "Our own script averages the atoms' charges, and gives any maximum of the density on a bond between two like atoms of a non-metal or metalloid to those atoms.", "The remaining notes are on the crystal's structure and ground state.", "In a crystal of molecules, the gap in r²SCAN+rVV10 was typically 35 to 45% narrower than by G₀W₀ in our tests."], "structure": {"cell": {"a": 7.514, "b": 6.434, "c": 13.621}, "sites": [["C", "4c", 0.0992, 0.25, 0.2411], ["C", "4c", 0.1075, 0.25, 0.0682], ["C", "4c", 0.1119, 0.25, 0.9056], ["C", "4c", 0.1524, 0.25, 0.5168], ["C", "4c", 0.3498, 0.25, 0.5166], ["H", "4c", 0.099, 0.25, 0.5909], ["H", "4c", 0.1998, 0.25, 0.2984], ["H", "8d", -0.0165, 0.6112, 0.7549], ["H", "8d", 0.1042, 0.1138, 0.477], ["O", "4c", 0.1995, 0.25, 0.1503], ["N", "4c", 0.2074, 0.25, 0.9864], ["N", "4c", 0.4304, 0.25, 0.4291], ["N", "4c", 0.4358, 0.25, 0.6029], ["Cl", "4c", 0.23, 0.25, 0.7967]], "relaxed_in": "r²SCAN+rVV10", "starting_structure": "a measured one from the Crystallography Open Database"}, "values": {"mean_charges_e": {"C": 0.94, "H": 0.07, "O": -1.15, "N": -1.26, "Cl": -0.17}, "charges_of_unlike_sites_e": {"C1": 0.4, "C2": 1.81, "C3": 1.36, "C4": -0.01, "C5": 1.14}, "mean_basin_volumes_Å3": {"C": 7.0, "H": 6.5, "O": 15.1, "N": 14.7, "Cl": 29.4}}, "ground_state": {"method": "r²SCAN+rVV10", "program": "our DFT code", "energy_above_hull_meV_per_atom": 288, "magnetic_order": "none"}, "run_times": {"this_property": ["Our DFT code, r²SCAN+rVV10 single point with Bader charges (64 atoms, 64 k-points): 52 s on 16 vCPUs (Intel Xeon)."]}}